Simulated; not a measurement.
{"formula": "ScSb3Te6", "space_group": "R-3m", "property": "point defect", "of": {"defect": "Te on Sb's site"}, "method": {"name": "r²SCAN+rVV10 supercell at one k-point, searched from several starting structures in PBEsol, corrected for its size, and set against HSE06's band edges, with the energies of the states that are stable or nearly so from a larger supercell of 120 atoms", "program": "VASP 6.6.1, with our DFT code for the band edges and the permittivity, and pydefect 0.10.1 for the correction", "known_error": "This sort of defect wasn't checked systematically, but donors' levels deeper than 0.1 eV were 0.4 eV from measured ones on average, and anion vacancies' 0.6 eV; formation energies were 0.5 eV off for Schottky and Frenkel pairs, nearly all in halides, and a like calculation of neutral oxygen vacancies was 0.8 eV off; those tests had no larger supercell."}, "notes": ["Charges from +1 to −1 were calculated, in a supercell of 60 atoms whose images lie 11.5 Å apart. There, at one mean-value k-point, away from Γ, VASP relaxed 17 defect structures with PBEsol, and then, with r²SCAN+rVV10, the best at each charge that the defect held. A relaxation stops, often at its first step in the second functional, once it is predicted to gain under 4 meV more in the first or 8 meV in the second, and that gain is counted. One that runs out of steps may have up to 50 meV left. The size correction (after Kumagai and Oba) uses a static permittivity of 17 to 76 by axis.", "Only the nearest neighbours are listed, so longer bonds may be left out.", "The remaining notes are on the crystal's structure and ground state.", "Without spin–orbit coupling, a narrow gap in r²SCAN+rVV10 of a compound of Sb, Te, Hg or Tl can be too wide as well as too narrow."], "structure": {"cell": {"a": 8.486, "c": 31.159}, "sites": [["Sc", "6c", 0, 0, 0.3897], ["Sb", "18h", 0.166, 0.834, 0.9348], ["Te", "3a", 0, 0, 0], ["Te", "6c", 0, 0, 0.2133], ["Te", "9e", 0.5, 0, 0], ["Te", "18h", 0.1575, 0.8425, 0.5524]], "relaxed_in": "r²SCAN+rVV10", "starting_structure": "an ordered model of a disordered alloy, made by putting other elements into a structure from the Materials Project or the Crystallography Open Database and relaxing it with the learned potential PET-OMat"}, "values": {"host_band_gap_eV": 0.98, "stable_charges": [1, -1], "transition_levels": [{"charges": "+1/-1", "above_valence_band_eV": 0.57, "below_conduction_band_eV": 0.41}], "formation_energy_with_fermi_level_at_valence_band_top_eV": {"+1": 0.13, "0": 0.97, "-1": 1.27}, "formation_energy_with_fermi_level_in_mid_gap_eV": 0.62, "growth_for_these_energies": {"favours_the_defect": "most", "chemical_potentials_from_elements_at_0_K_eV": {"Te": 0.0, "Sb": -0.32}, "in_equilibrium_with": ["the phases into which the crystal would decompose, in its place", "elemental Te", "solid Sc₂Te₃ from the Materials Project"]}, "opposite_growth": {"chemical_potentials_from_elements_at_0_K_eV": {"Te": -0.2, "Sb": -0.02}, "in_equilibrium_with": ["the phases into which the crystal would decompose, in its place", "solid Sc₂Te₃ from the Materials Project", "solid Sb₈Te₉"], "adds_to_formation_energy_eV": 0.51}, "capture_of_a_carrier": {"charge_before": 0, "captures": "electron", "zero_phonon_line_eV": 0.68, "relaxation_energy_eV": 0.47, "mean_phonon_energy_meV": 7, "huang_rhys_factor": 64.9, "classical_barrier_to_nonradiative_capture_eV": 0.02, "emission_peak_if_radiative_eV": null, "emission_width_at_300_K_eV": null}}, "ground_state": {"method": "r²SCAN+rVV10", "program": "our DFT code", "energy_above_hull_meV_per_atom": 8, "magnetic_order": "none"}, "notes_on_the_results": {"notes": ["Aligned by the mean electrostatic potential, HSE06's valence-band top lies 0.12 eV below r²SCAN+rVV10's, and its conduction-band bottom 0.17 eV above r²SCAN+rVV10's, whose gap is 0.69 eV with the supercell's settings. These values leave out spin–orbit coupling, which narrows the ground state's gap by 0.08 eV. Unless it is said below, a deep level stays put while those edges move, so its depth changes by that edge's shift.", "With r²SCAN+rVV10, VASP also relaxed the states that are stable or nearly so in a larger supercell, of 120 atoms whose images lie 16.6 Å apart, and corrected them likewise. That changed their energies by +0.03 eV at +1, −0.02 eV at 0 and +0.02 eV at −1. The results include those changes, while the structures, the relaxation that follows a capture and any other state's energy are the first cell's. Counting from the valence-band top, the first cell alone gave (+1/−1) at 0.58 eV.", "The level (+1/−1) takes more than one electron at once (negative U), and there the charge 0 lies 0.27 eV higher.", "At a charge of +1, it has 6 Te at 2.94 to 3.18 Å, where Sb had 6 Te at 2.94 to 3.19 Å. At a charge of −1, it has 3 Te at 2.84 to 2.95 Å, where Sb had 6 Te at 2.94 to 3.19 Å (of which 3 Te are now 4.11 to 4.14 Å away), and lies 1.3 Å off the site.", "These energies put the crystal 8 meV per atom above its competing phases of other formulas, which is within the functional's error, so it is taken as level with them, which narrows the chemical potentials' range or fixes them.", "At a charge of 0 the defect can capture an electron from the conduction-band bottom, which frees 0.68 eV. The atoms then move, by 12.5 amu^½ Å in mass-weighted distance, and give 0.47 eV to phonons, so the emission peaks at 0.21 eV. Of that relaxation, 0.02 eV is the correction for the cell's size, mostly for the ions' polarisation beyond it. The motion and its forces are only those within the cell. By the forces that set off that motion, the phonons' mean energy is 7 meV, and so the Huang–Rhys factor is 65. That makes the band 0.14 eV wide at half its height in the cold, and 0.37 eV at 300 K. The two states' parabolas cross 0.02 eV up, which is the classical barrier to capture without light. Any error in HSE06's gap passes into these energies. This capture is at the level (0/−1), 0.30 eV above the valence-band top and 0.68 eV below the conduction-band bottom. That isn't among the levels above, since the state at a charge of 0 misses being stable by 0.27 eV where it comes nearest. In that state, with one unpaired electron and 48% of the atoms' spin on two Te, it has 6 Te at 2.89 to 3.42 Å, where Sb had 6 Te at 2.94 to 3.19 Å, and lies 0.3 Å off the site. Stiff modes rule the phonons' mean energy, so the Huang–Rhys factor is a lower bound. By these energies so much of what the capture frees goes to phonons that it would hardly give light, so its peak and width are only for information. In our tests in GaN, this method's emission peaks were 0.15 to 0.9 eV too low."]}, "run_times": {"this_property": ["Our DFT code, r²SCAN single point (20 atoms, 16 k-points): 10 s on 4 vCPUs (AMD EPYC).", "Our DFT code, r²SCAN single point (20 atoms, 108 k-points): 12 s on 16 vCPUs (AMD EPYC).", "Our DFT code, r²SCAN single point with band energies, 2 runs (20 atoms, 49 k-points): 12 s (bands at 19 k-points) and 15 s (bands at 39 k-points) on 16 vCPUs (AMD EPYC).", "Our DFT code, r²SCAN single point with band energies (20 atoms, 36 k-points, bands at 4 k-points): 14 s on 4 vCPUs (AMD EPYC).", "Our DFT code, HSE06 single point with band energies (20 atoms, 25 k-points, bands at 4 k-points): 2.4 min on 32 vCPUs (AMD EPYC).", "Our DFT code, r²SCAN DFPT Γ-point phonons, permittivity and Born charges with their ground state (20 atoms, 49 k-points, 196-point k-mesh for the density and further k-points of its own for the field's response): 9.3 min on 16 vCPUs (AMD EPYC).", "pydefect, finite-size charge corrections, 20 runs: 2 to 3 s each on 4 vCPUs, summing to 46 s.", "Its runs, timed or not, include those on the perfect crystal, and any on an element, but not those behind its hull of competing phases."]}}